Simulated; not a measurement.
{"formula": "Cs2LiTaSe4", "space_group": "Fddd", "property": "relaxed structure and formation energy", "method": {"name": "r²SCAN+rVV10", "program": "dft"}, "notes": ["A learned potential took the relaxation's first steps, and DFT finished it. No distortion of lower symmetry was looked for, except any that an order of spins or orbitals brings, so the crystal may be unstable against one.", "The values with spin–orbit coupling rest on a further run, with no atom moved. All the others leave it out.", "The hull is built from a list of measured and predicted phases of these elements, in the same method. Most of those were relaxed by a learned potential and then loosely by DFT, which in a few left the potential's cell as it was.", "In our tests the cohesive energies of 22 transition metals missed by 0.4 eV per atom on average, and a compound carries its elements' errors in proportion.", "The formation energy is relative to bcc Cs, bcc Li, bcc Ta and trigonal Se.", "Our list of phases has no other structure of this formula, so none was compared.", "The gap in r²SCAN+rVV10 is typically 20 to 30% too narrow, by our tests."], "structure": {"origin_choice": 2, "cell": {"a": 6.119, "b": 14.143, "c": 25.299}, "sites": [["Cs", "16g", 0.125, 0.125, 0.3012], ["Li", "8a", 0.125, 0.125, 0.125], ["Ta", "8b", 0.125, 0.125, 0.625], ["Se", "32h", 0.1072, 0.2772, 0.8218]], "relaxed_in": "r²SCAN+rVV10", "before_relaxation": {"source": "a calculated one from the Alexandria database", "space_group": "Fddd", "origin_choice": 2, "cell": {"a": 6.187, "b": 14.746, "c": 26.108}, "sites": [["Cs", "16g", 0.125, 0.125, 0.3025], ["Li", "8a", 0.125, 0.125, 0.125], ["Ta", "8b", 0.125, 0.125, 0.625], ["Se", "32h", 0.1057, 0.2801, 0.8229]]}}, "values": {"formation_energy_eV_per_atom": -1.335, "energy_above_hull_meV_per_atom": 3, "cohesive_energy_eV_per_atom": 4.13, "band_gap_eV": 2.45, "gap_is_direct": false, "least_direct_gap_eV": 2.48, "density_g_per_cm3": 4.67, "volume_Å3_per_atom": 34.21, "magnetic_order": "none", "formation_energy_with_spin_orbit_eV_per_atom": -1.335, "band_gap_with_spin_orbit_eV": 2.42, "least_direct_gap_with_spin_orbit_eV": 2.47, "dimensions_of_bonding": 3, "is_polar": false, "nearest_neighbours_Å": {"Ta–Se": 2.4, "Li–Se": 2.53, "Cs–Se": 3.69}, "neighbours": {"Cs": "8 Se (2 at 3.69, 2 at 3.78 and 4 at 3.87 Å)", "Li": "4 Se at 2.53 Å [LiSe₄ tetrahedron, angles 99 to 116°]", "Ta": "4 Se at 2.40 Å [TaSe₄ tetrahedron]", "Se": "1 Ta at 2.40 Å, 1 Li at 2.53 Å and 4 Cs (1 at 3.69, 1 at 3.78 and 2 at 3.87 Å)"}, "shortest_distances_of_other_pairs_Å": {"Li–Ta": 3.06}, "lowest_mixture_of_other_formulas": [{"formula": "Cs3TaSe4", "space_group": "Pnma", "share_of_atoms": 0.5, "formation_energy_eV_per_atom": -1.406, "structure_is_from": "Alexandria"}, {"formula": "CsTaSe3", "space_group": "Pnma", "share_of_atoms": 0.312, "formation_energy_eV_per_atom": -1.178, "structure_is_from": "the Materials Project"}, {"formula": "Li2Se", "space_group": "Fm-3m", "share_of_atoms": 0.188, "formation_energy_eV_per_atom": -1.42, "structure_is_from": "the Materials Project"}], "energy_above_that_mixture_meV_per_atom": 3}, "notes_on_the_results": {"notes": ["Through its 4 Se, Li shares edges with 2 Ta. Through its 4 Se, Ta shares edges with 2 Li. That count leaves out Cs.", "The relaxed crystal is itself among the listed phases, one from Alexandria.", "No moments survive from a start with parallel spins.", "The band gap is indirect, from a point near k = (0.51, 0, 0) to Γ. The least direct gap lies at Γ. Here k is in the reciprocal axes of the conventional cell."], "on_the_method": {"known_error": "On compounds with a large volume per atom in our tests, it missed measured formation enthalpies by 0.06 eV per atom and volumes by 1.7% on average. Its competing phases and elements may have used any of our builds. Put on one zero, their energies agreed within 0.13 meV per atom in nine of ten, but about one magnetic run in fifty ended in another state."}}, "run_times": {"relaxation_and_ground_state": ["The learned potential PET-MAD, first guess at the structure, which DFT may not use (16 atoms): 15 s on 4 vCPUs (AMD EPYC).", "r²SCAN+rVV10 single point, 2 runs (16 atoms): 17 s (15 k-points) and 40 s (20 k-points, spin-polarised) on 4 vCPUs (Intel Xeon).", "r²SCAN+rVV10 single point (16 atoms, 80 k-points): 9 s on 16 vCPUs (Intel Xeon).", "r²SCAN+rVV10 relaxation (16 atoms, 20 k-points, 7 steps): 16 s on 16 vCPUs (Intel Xeon).", "r²SCAN+rVV10 single point with band energies, 3 runs (16 atoms, 20 k-points): from 11 s (bands at 15 k-points) to 24 s (bands at 45 k-points) on 16 vCPUs (Intel Xeon), summing to 54 s.", "r²SCAN+rVV10+SOC single point with band energies (16 atoms, 15 k-points, bands at 8 k-points): 22 s on 16 vCPUs (Intel Xeon).", "Together these used 32 vCPU-minutes."]}}